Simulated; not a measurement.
{"formula": "Zr5GaSn3", "space_group": "P6_3/mcm", "property": "orbital make-up of the electronic states", "method": {"name": "r²SCAN, with Löwdin's projections of the states", "program": "our DFT code", "known_error": "In our tests on 61 crystals, our DFT code and VASP agreed within 0.05 eV on a centre and 1 point on a share nine times in ten, but another choice of orbitals often changes a share by 10 to 60% of itself, and typically moves a centre by 0.1 eV, or by 0.3 for an early metal's d and 0.7 for a metal's p."}, "notes": ["Our DFT code projects the states on free atoms' orbitals, made orthogonal by Löwdin's method, and our own script averages over energy, so counts and shares are approximate.", "A shell's centre is the mean energy of the middle 80% of its filled states, over all its element's atoms, and its marks are the means around their 10% and 90% points. Its count includes its share of the bonds, so a formally empty shell has one too.", "Energies are from the Fermi level, and states are counted down to −17 eV. A shell may have gaps between its marks, so its centre is a mean and needn't be a level. Weight in a distant band can pull a mark far out, and the centre too.", "Densities of states are of both spins, and are converged to about 5%, except beside narrow peaks and in dips. Those at the Fermi level are averaged over about 0.1 eV, so beside a steep edge they take in its tail.", "The rest of the states lies in shells that aren't named, such as most elements' outer s, or in no orbital, as between the atoms. Most metals' empty p shells aren't projected on, so their neighbours' counts and shares take in part of that weight.", "These states are calculated without spin–orbit coupling, which would split Sn 5p."], "values": {"filled_shells": {"Zr 4d": {"electrons_per_atom": 3.1, "centre_eV": -1.65, "lower_mark_eV": -5.1, "upper_mark_eV": -0.3}, "Ga 4s": {"electrons_per_atom": 1.1, "centre_eV": -6.53, "lower_mark_eV": -8.4, "upper_mark_eV": -3.7}, "Ga 4p": {"electrons_per_atom": 2.2, "centre_eV": -2.58, "lower_mark_eV": -6.7, "upper_mark_eV": -0.6}, "Sn 5s": {"electrons_per_atom": 1.3, "centre_eV": -7.7, "lower_mark_eV": -8.8, "upper_mark_eV": -5.2}, "Sn 5p": {"electrons_per_atom": 2.9, "centre_eV": -2.53, "lower_mark_eV": -4.6, "upper_mark_eV": -1.0}}, "states_at_the_fermi_level_per_eV_per_atom": 0.62, "mean_states_per_eV_per_atom_in_ranges_from_the_fermi_level": {"−1.5 to 0 eV": 0.8, "−0.3 to 0 eV": 0.76, "0 to 0.3 eV": 0.48, "0 to 1.5 eV": 0.44}, "shares_at_the_fermi_level_percent": {"Zr 4d": 81, "Sn 5p": 7, "Ga 4p": 6, "the rest": 5}, "states_at_the_fermi_level_per_eV_per_atom_of_its_element": {"Zr 4d": 0.91, "Ga 4s": 0.008, "Ga 4p": 0.32, "Sn 5s": 0.007, "Sn 5p": 0.14}}, "structure": {"cell": {"a": 8.697, "c": 5.892}, "sites": [["Zr", "4d", "1/3", "2/3", 0], ["Zr", "6g", 0.2647, 0, 0.25], ["Ga", "2b", 0, 0, 0], ["Sn", "6g", 0.6111, 0, 0.25]], "relaxed_in": "r²SCAN", "starting_structure": "a measured one from the Crystallography Open Database"}, "ground_state": {"method": "r²SCAN", "program": "our DFT code", "energy_above_hull_meV_per_atom": 0, "magnetic_order": "none"}, "notes_on_the_results": {"notes": ["Within 1.5 eV of the Fermi level the density of states, per eV and atom and averaged over about 0.1 eV, is highest (1.13) at −0.65 eV. It stays above half of that from −2.83 to +0.03 eV, which reaches beyond those 1.5 eV. Within 1.5 eV of the Fermi level it is lowest (0.34) at +0.65 eV."]}, "run_times": {"this_property": ["Our DFT code, r²SCAN single point with density of states (18 atoms, 150 k-points, 891-point k-mesh for the density of states): 27 s on 16 vCPUs (AMD EPYC)."]}}